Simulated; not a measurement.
{"formula": "YRuRhP2", "space_group": "I-4m2", "property": "relaxed structure and formation energy", "method": {"name": "r²SCAN", "program": "dft", "known_error": "On compounds other than oxides and halides in our tests, it missed measured formation enthalpies by 0.06 eV per atom and volumes by 1.6% on average. Its competing phases and elements may have used any of our builds. Put on one zero, their energies agreed within 0.13 meV per atom in nine of ten, but about one magnetic run in fifty ended in another state."}, "notes": ["A learned potential took the relaxation's first steps, and DFT finished it. No distortion of lower symmetry was looked for, except any that an order of spins or orbitals brings, so the crystal may be unstable against one.", "The hull is built from a list of measured and predicted phases of these elements, in the same method. Most of those were relaxed by a learned potential and then loosely by DFT, which in a few left the potential's cell as it was.", "In our tests the cohesive energies of 22 transition metals missed by 0.4 eV per atom on average, and a compound carries its elements' errors in proportion.", "The states at the Fermi level are averaged over about 0.1 eV.", "Our list of phases has no other structure of this formula, so none was compared."], "values": {"formation_energy_eV_per_atom": -1.152, "energy_above_hull_meV_per_atom": 42, "cohesive_energy_eV_per_atom": 5.68, "band_gap_eV": 0.0, "states_at_fermi_level_per_eV_per_atom": 0.36, "unenhanced_sommerfeld_coefficient_mJ_per_K2_per_mol_of_atoms": 0.86, "density_g_per_cm3": 7.65, "volume_Å3_per_atom": 15.4, "magnetic_order": "none", "dimensions_of_bonding": 3, "is_polar": false, "nearest_neighbours_Å": {"P–P": 2.29, "Rh–P": 2.37, "Ru–P": 2.37, "Y–P": 3.04}, "neighbours": {"Y": "8 P at 3.04 Å, 4 Ru at 3.14 Å and 4 Rh at 3.14 Å [2 more P at 3.71 Å]", "Ru": "4 P at 2.37 Å, 4 Rh at 2.82 Å and 4 Y at 3.14 Å [RuP₄ tetrahedron, angles 107 to 114°]", "Rh": "4 P at 2.37 Å, 4 Ru at 2.82 Å and 4 Y at 3.14 Å [RhP₄ tetrahedron, angles 107 to 114°]", "P": "1 P at 2.29 Å, 2 Ru at 2.37 Å, 2 Rh at 2.37 Å and 4 Y at 3.04 Å"}, "shortest_distances_of_other_pairs_Å": {"Y–Y": 3.98, "Ru–Ru": 3.98, "Rh–Rh": 3.98}, "lowest_mixture_of_other_formulas": [{"formula": "YRu2P2", "space_group": "I4/mmm", "share_of_atoms": 0.5, "formation_energy_eV_per_atom": -1.133, "structure_is_from": "the Materials Project"}, {"formula": "Rh2P", "space_group": "Fm-3m", "share_of_atoms": 0.3, "formation_energy_eV_per_atom": -0.844, "structure_is_from": "the Materials Project"}, {"formula": "YP", "space_group": "Fm-3m", "share_of_atoms": 0.2, "formation_energy_eV_per_atom": -1.872, "structure_is_from": "the Materials Project"}], "energy_above_that_mixture_meV_per_atom": 42}, "structure": {"cell": {"a": 3.982, "c": 9.711}, "sites": [["Y", "2a", 0, 0, 0], ["Ru", "2c", 0, 0.5, 0.25], ["Rh", "2d", 0, 0.5, 0.75], ["P", "4e", 0, 0, 0.3821]], "relaxed_in": "r²SCAN", "before_relaxation": {"source": "a calculated one from the Alexandria database", "space_group": "I-4m2", "cell": {"a": 4.005, "c": 9.767}, "sites": [["Y", "2a", 0, 0, 0], ["Ru", "2c", 0, 0.5, 0.25], ["Rh", "2d", 0, 0.5, 0.75], ["P", "4e", 0, 0, 0.3825]]}}, "notes_on_the_results": {"notes": ["Through its 8 P, Y shares faces with 4 Y, edges with 4 Y, 4 Ru and 4 Rh, and corners with 8 Ru and 8 Rh. Through its 4 P, Ru shares edges with 4 Y and 4 Rh, and corners with 8 Y and 4 Ru (Ru–P–Ru 114°). Through its 4 P, Rh shares edges with 4 Y and 4 Ru, and corners with 8 Y and 4 Rh (Rh–P–Rh 114°).", "The formation energy is relative to hcp Y (ferromagnetic in r²SCAN, unlike the real metal; the moments lower that metal by about 40 meV per Y atom), hcp Ru, fcc Rh and black P (measured enthalpies usually start from red P or else from white P, which lies higher).", "No lower state came from starting with parallel or opposed spins."]}, "run_times": {"relaxation_and_ground_state": ["The learned potential PET-MAD, first guess at the structure, which DFT may not use (5 atoms): 13 s on 4 vCPUs (AMD EPYC).", "r²SCAN single point, 9 runs: from 4 s (5 atoms, 400 k-points, light settings) to 51 s (10 atoms, 256 k-points, spin-polarised, light settings) on 4 vCPUs, summing to 2.4 min.", "r²SCAN single point (10 atoms, 256 k-points, spin-polarised, light settings): 10 s on 16 vCPUs (AMD EPYC).", "r²SCAN relaxation, 2 runs (5 atoms): 11 s (512 k-points, 5 steps) and 18 s (1,125 k-points, 4 steps) on 4 vCPUs (AMD EPYC).", "r²SCAN single point with band energies (5 atoms, 576 k-points, bands at 284 k-points): 17 s on 4 vCPUs (AMD EPYC).", "Together these used 16 vCPU-minutes."]}}